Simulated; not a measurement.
{"formula": "Na2PtO2", "space_group": "Immm", "property": "Seebeck coefficient against doping and temperature", "of": {"carriers": "holes"}, "method": {"name": "Boltzmann equation at a constant relaxation time, on r²SCAN's bands with spin–orbit coupling", "program": "The DFT code and BoltzTraP2 26.3.1", "known_error": "In our only tests with gaps over 1 eV in r²SCAN, on three oxides and TiCoSb, whose gaps reach 2.2 eV, it fell short of all 14 measured coefficients, typically by a third."}, "notes": ["BoltzTraP2 interpolated the bands from 571 k-points that symmetry leaves distinct, and misses further points near the edges by about 1 meV.", "Each mass is that of one parabolic band with as many holes and the same conductivity or Seebeck coefficient.", "While one sign of carrier conducts, the coefficient depends on how the relaxation time changes with energy, and not on its length. The second set of values has scattering in proportion to the density of states, which in doped crystals missed measurements by more, nearly always falling short, and sometimes had the wrong sign.", "Doping only moves the Fermi level in the static crystal's bands, which is crude at 10²¹ per cm³. Phonon drag and polarons are left out, and whether the crystal can be so doped or so heated isn't calculated.", "The remaining notes are on the crystal's structure and ground state.", "In our tests on compounds of Rh, Ir, Pd, Pt or Au with oxygen or a halogen, the gap in r²SCAN was typically 30 to 50% narrower than HSE06's, which may itself be too wide."], "caution": "Some of these results are doubtful; see the notes after them.", "structure": {"cell": {"a": 3.138, "b": 4.571, "c": 9.428}, "sites": [["Na", "4i", 0, 0, 0.3237], ["Pt", "2a", 0, 0, 0], ["O", "4j", 0.5, 0, 0.1401]], "relaxed_in": "r²SCAN", "starting_structure": "a measured one from the Crystallography Open Database"}, "values": {"net_doping_per_cm3": [1e+18, 1e+19, 1e+20, 1e+21], "seebeck_coefficient_microvolt_per_K": {"300 K": [778, 580, 383, 194], "600 K": [850, 652, 453, 256], "900 K": [876, 677, 479, 280]}, "seebeck_coefficient_with_scattering_by_density_of_states_microvolt_per_K": {"300 K": [710, 512, 318, 151], "600 K": [830, 631, 434, 245], "900 K": [876, 677, 479, 284]}, "seebeck_coefficient_by_axis_microvolt_per_K": {"a": {"300 K": [785, 587, 390, 200], "600 K": [856, 658, 460, 262], "900 K": [880, 682, 483, 284]}, "b": {"300 K": [740, 542, 344, 149], "600 K": [794, 596, 397, 198], "900 K": [823, 624, 426, 227]}, "c": {"300 K": [748, 550, 353, 163], "600 K": [810, 611, 413, 215], "900 K": [838, 640, 442, 243]}}, "conductivity_over_relaxation_time_1e18_per_ohm_m_s": {"300 K": [0.0099, 0.099, 0.99, 9.6], "600 K": [0.0089, 0.089, 0.89, 8.7], "900 K": [0.0081, 0.081, 0.81, 8.0]}, "conductivity_over_relaxation_time_by_axis_1e18_per_ohm_m_s": {"a": {"300 K": [0.025, 0.25, 2.5, 25], "600 K": [0.024, 0.24, 2.3, 23], "900 K": [0.022, 0.22, 2.2, 22]}, "b": {"300 K": [0.0024, 0.024, 0.24, 2.1], "600 K": [0.0015, 0.015, 0.15, 1.3], "900 K": [0.001, 0.01, 0.1, 0.96]}, "c": {"300 K": [0.0025, 0.025, 0.25, 2.2], "600 K": [0.0017, 0.017, 0.17, 1.6], "900 K": [0.0013, 0.013, 0.13, 1.2]}}, "fermi_level_below_the_valence_band_top_eV": {"300 K": [-0.16, -0.1, -0.04, 0.03], "600 K": [-0.39, -0.27, -0.15, -0.02], "900 K": [-0.63, -0.45, -0.27, -0.08]}, "conductivity_mass_in_electron_masses": {"300 K": [2.9, 2.9, 2.9, 2.9], "600 K": [3.2, 3.2, 3.2, 3.2], "900 K": [3.5, 3.5, 3.5, 3.5]}, "seebeck_mass_in_electron_masses": {"300 K": [9.1, 9.1, 9.1, 9.1], "600 K": [7.9, 7.9, 7.9, 7.7], "900 K": [6.4, 6.4, 6.4, 6.2]}, "highest_power_factor_over_relaxation_time_1e10_W_per_m_K2_s": {"300 K": 36, "600 K": 57, "900 K": 63}, "doping_at_that_power_factor_per_cm3": {"300 K": 1e+21, "600 K": 1e+21, "900 K": 1e+21}, "seebeck_coefficient_at_that_power_factor_microvolt_per_K": {"300 K": 194, "600 K": 256, "900 K": 280}, "gap_of_these_bands_eV": 1.98}, "ground_state": {"method": "r²SCAN", "program": "dft", "energy_above_hull_meV_per_atom": 0, "magnetic_order": "none"}, "notes_on_the_results": {"notes": ["The bands have a gap of 1.98 eV, against a gap of 1.98 eV without spin–orbit coupling.", "Within 0.3 eV of their top, the valence bands have maxima at the zone-boundary point k = (0, 0, 1) (one valley) and at a point near k = (0.46, 0, 0.01) (2 valleys, 0.01 eV lower). Here k is in the reciprocal axes of the conventional cell. Valleys with a barrier of under 15 meV between them count as one.", "The values without an axis are for grains of all orientations side by side. It can conduct under 5% as well along b as it does at best, so the coefficient there is of little use.", "The highest power factor is sought among the dopings of 10¹⁷ to 10²¹ per cm³ that give the coefficient the carriers' own sign, and leave the Fermi level within 0.5 eV of the gap. At 300, 600 and 900 K it is still rising at one of those limits."]}, "run_times": {"this_property": ["r²SCAN+SOC single point with band energies, 3 runs (5 atoms, 128 k-points): from 8 s (bands at 98 k-points) to 14 s (bands at 298 k-points) on 16 vCPUs (Intel Xeon), summing to 33 s.", "BoltzTraP2, band interpolation and Boltzmann transport (5 atoms, 5 bands, 571 irreducible k-points): 13 s on 4 vCPUs (AMD EPYC).", "BoltzTraP2, band interpolation and search for valleys (5 atoms, 5 bands, 571 irreducible k-points): 7 s on 4 vCPUs (AMD EPYC).", "Together these used 10 vCPU-minutes."]}}